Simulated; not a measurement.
{"formula": "C18H13BF2N2O3", "space_group": "P-1", "property": "effective masses", "method": {"name": "r²SCAN+rVV10 without spin–orbit coupling or phonons, as the bare bands' conductivity masses, averaged over each edge's carriers at 300 K", "program": "The DFT code and BoltzTraP2 26.3.1"}, "notes": ["A carrier's mass is the harmonic mean over directions.", "The distance to the next band is the least at one k-point, among the states within 0.1 eV of the edge.", "A density-of-states mass gives the effective density of states at 300 K, and can lie under the conductivity mass where a band isn't parabolic.", "Values are capped at 50 mₑ. A heavier mass is only rough, and the interpolation's noise can make it far too light.", "Coordinates of k are in the reciprocal axes of the conventional cell."], "caution": "Some of these results are doubtful; see the notes after them.", "structure": {"cell": {"a": 8.258, "b": 8.204, "c": 11.063, "alpha": 100.53, "beta": 92.23, "gamma": 92.91}, "sites": [["C", "2i", 0.0101, 0.077, 0.354], ["C", "2i", 0.0277, 0.9596, 0.2466], ["C", "2i", 0.0914, 0.5014, 0.1969], ["C", "2i", 0.1072, 0.1214, 0.8191], ["C", "2i", 0.1295, 0.2912, 0.5102], ["C", "2i", 0.1446, 0.8958, 0.6024], ["C", "2i", 0.2435, 0.6001, 0.2301], ["C", "2i", 0.2646, 0.0924, 0.7778], ["C", "2i", 0.279, 0.9809, 0.6669], ["C", "2i", 0.3119, 0.136, 0.058], ["C", "2i", 0.3207, 0.6397, 0.348], ["C", "2i", 0.3703, 0.6262, 0.7336], ["C", "2i", 0.3744, 0.1967, 0.1761], ["C", "2i", 0.4077, 0.1754, 0.8472], ["C", "2i", 0.42, 0.1936, 0.9765], ["C", "2i", 0.46, 0.7353, 0.3383], ["C", "2i", 0.467, 0.7532, 0.2135], ["C", "2i", 0.4786, 0.7134, 0.8344], ["H", "2i", 0.0443, 0.3771, 0.4838], ["H", "2i", 0.0478, 0.4786, 0.0996], ["H", "2i", 0.0885, 0.2436, 0.5905], ["H", "2i", 0.0914, 0.2131, 0.9008], ["H", "2i", 0.1483, 0.9339, 0.2158], ["H", "2i", 0.1611, 0.8071, 0.5195], ["H", "2i", 0.2031, 0.0576, 0.0309], ["H", "2i", 0.2489, 0.3547, 0.5299], ["H", "2i", 0.2579, 0.5648, 0.7581], ["H", "2i", 0.282, 0.5952, 0.4287], ["H", "2i", 0.3234, 0.1825, 0.2621], ["H", "2i", 0.3983, 0.9529, 0.6345], ["H", "2i", 0.4491, 0.2181, 0.5896], ["B", "2i", 0.2947, 0.6533, 0.0089], ["O", "2i", 0.0142, 0.4469, 0.2741], ["O", "2i", 0.1466, 0.1576, 0.4089], ["O", "2i", 0.4025, 0.6225, 0.6263], ["N", "2i", 0.3326, 0.6688, 0.1491], ["N", "2i", 0.4513, 0.7168, 0.9552], ["F", "2i", 0.1663, 0.7506, 0.9885], ["F", "2i", 0.2542, 0.4886, 0.9555]], "relaxed_in": "r²SCAN+rVV10", "starting_structure": "a measured one from the Crystallography Open Database"}, "values": {"electron_mass_mₑ": 19, "electron_masses_by_direction_mₑ": {"at 5° from [111]": 11, "at 13° from [11−1]": 20, "at 16° from [1−10]": "over 50"}, "electron_density_of_states_mass_mₑ": 10, "effective_density_of_conduction_states_at_300_K_per_cm3": 8.4e+20, "conduction_bottom_at": "zone-boundary point k = (0.5, −0.5, 0)", "distance_to_the_next_conduction_band_eV": 0.0, "hole_mass_mₑ": 7.9, "hole_masses_by_direction_mₑ": {"at 16° from [101]": 3.4, "at 24° from [1−10]": 14, "at 13° from [11−1]": "over 50"}, "hole_density_of_states_mass_mₑ": 9.1, "effective_density_of_valence_states_at_300_K_per_cm3": 6.9e+20, "valence_top_at": "zone-boundary point k = (0.5, 0, −0.5)", "distance_to_the_next_valence_band_eV": 0.0}, "ground_state": {"method": "r²SCAN+rVV10", "program": "dft", "energy_above_hull_meV_per_atom": 272, "magnetic_order": "none"}, "notes_on_the_results": {"notes": ["Electrons, whose edge lies at the zone-boundary point k = (0.5, −0.5, 0): 10.8 mₑ at 5° from [111], 20.3 at 13° from [11−1] and 52 at 16° from [1−10], with a harmonic mean of 18.6. Their density-of-states mass, with all bands and valleys, is 10.4 mₑ. At the edge's own wavevector, the next band lies 0.07 eV higher. Among the states within 0.1 eV of the edge, that vertical distance falls to zero.", "Holes, whose edge lies at the zone-boundary point k = (0.5, 0, −0.5): 3.37 mₑ at 16° from [101], 14.5 at 24° from [1−10] and 61 at 13° from [11−1], with a harmonic mean of 7.85. Their density-of-states mass, with all bands and valleys, is 9.09 mₑ. At the edge's own wavevector, the next band lies 0.12 eV lower. Among the states within 0.1 eV of the edge, that vertical distance falls to zero.", "HSE06 puts the valence top at zone-boundary point k = (0, 0.5, −0.5), so the holes' masses may differ from these.", "The remaining notes are on the crystal's structure and ground state.", "Its volume ends 5% smaller than in the measured structure from which it began. The calculation leaves out thermal and zero-point expansion.", "In our tests on crystals of molecules, so narrow a gap in r²SCAN+rVV10 was typically 25 to 40% narrower than HSE06's, which may itself be too narrow."], "on_the_method": {"known_error": "We have no test on crystals of molecules or on bands as narrow as its electrons' and holes', whose masses depend strongly on the functional, and whose real carriers often hop as small polarons."}}, "run_times": {"this_property": ["r²SCAN+rVV10 single point with band energies, 6 runs (78 atoms, 12 k-points): from 10 s (bands at 1 k-point) to 91 s (bands at 320 k-points) on 16 vCPUs, summing to 4.3 min.", "BoltzTraP2, band interpolation and Boltzmann transport (78 atoms, 8 bands, 557 irreducible k-points): 4 s on 4 vCPUs (AMD EPYC).", "Together these used 70 vCPU-minutes."]}}